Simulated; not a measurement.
{"formula": "Cu3MnTe2S2", "space_group": "Cmm2", "property": "band gap", "method": {"name": "HSE06, without phonons or spin–orbit coupling", "program": "dft", "known_error": "In our tests HSE06 left no gap in two magnets that are measured to have one of about 1 eV or more."}, "notes": ["The calculation keeps the crystal's symmetry, so it could miss a gap that needs orbitals or charges to order, or atoms to pair.", "The remaining notes are on the crystal's structure and ground state.", "Without a U, r²SCAN can turn an insulating sulfide or selenide with moments into a metal, as r²SCAN did GaV₄S₈ in our tests, though most such metals had no gap in HSE06 either.", "r²SCAN can give a metal moments that are too large, or that the real one lacks, and can choose the wrong order."], "values": {"band_gap_eV": 0.0}, "structure": {"cell": {"a": 7.793, "b": 8.172, "c": 5.597}, "sites": [["Cu", "2a", 0, 0, 0], ["Cu", "4c", 0.25, 0.25, 0.4546], ["Mn", "2a", 0, 0, 0.4834], ["Te", "4d", 0.2728, 0, 0.7405], ["S", "4e", 0, 0.2211, 0.2511]], "relaxed_in": "r²SCAN", "starting_structure": "a calculated one, made by putting other elements into a structure from the Materials Project or the Crystallography Open Database and relaxing it with the learned potential PET-OMat"}, "ground_state": {"method": "r²SCAN", "program": "dft", "energy_above_hull_meV_per_atom": 76, "band_gap_eV": 0.0, "band_gap_with_spin_orbit_eV": 0.0, "magnetic_order": "ferromagnetic"}, "notes_on_the_results": {"notes": ["It isn't counted as a half-metal in HSE06: the minority spin has a gap of 2.44 eV, but the Fermi level lies at or beyond its lower edge."]}, "run_times": {"this_property": ["HSE06 single point with band energies, 2 runs (8 atoms, 108 k-points, bands at 10 k-points, spin-polarised): 77 to 81 s each on 16 vCPUs (AMD EPYC).", "PBEsol+U single point, 2 runs (8 atoms, 3×3×3 k-mesh, spin-polarised): 7 to 8 s each on 4 vCPUs (Intel Xeon).", "PBEsol+U search for the lowest filling of the orbitals (8 atoms, 3×3×3 k-mesh, spin-polarised, light settings): 16 s on 4 vCPUs (Intel Xeon).", "Together these used 44 vCPU-minutes."]}}